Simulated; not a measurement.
{"formula": "Ba2Pd2Al", "space_group": "C2/c", "property": "relaxed structure and formation energy", "method": {"name": "r²SCAN", "program": "dft", "known_error": "On alloys and other crystals with few anions or none in our tests, it missed measured formation enthalpies by 0.05 eV per atom and volumes by 1.5% on average. Its competing phases and elements may have used any of our builds. Put on one zero, their energies agreed within 0.13 meV per atom in nine of ten, but about one magnetic run in fifty ended in another state."}, "notes": ["A learned potential took the relaxation's first steps, and DFT finished it. No distortion of lower symmetry was looked for, except any that an order of spins or orbitals brings, so the crystal may be unstable against one.", "The hull is built from a list of measured and predicted phases of these elements, in the same method. Most of those were relaxed by a learned potential and then loosely by DFT, which in a few left the potential's cell as it was.", "In our tests the cohesive energies of 22 transition metals missed by 0.4 eV per atom on average, and a compound carries its elements' errors in proportion.", "The states at the Fermi level are averaged over about 0.1 eV.", "The formation energy is relative to bcc Ba, fcc Pd (ferromagnetic in r²SCAN, unlike the real metal; the moments lower that metal by about 10 meV per Pd atom) and fcc Al."], "caution": "Some of these results are doubtful; see the notes after them.", "values": {"formation_energy_eV_per_atom": -0.613, "energy_above_hull_meV_per_atom": 29, "cohesive_energy_eV_per_atom": 3.79, "band_gap_eV": 0.0, "states_at_fermi_level_per_eV_per_atom": 0.28, "unenhanced_sommerfeld_coefficient_mJ_per_K2_per_mol_of_atoms": 0.65, "density_g_per_cm3": 6.28, "volume_Å3_per_atom": 27.22, "magnetic_order": "none", "dimensions_of_bonding": 3, "is_polar": false, "nearest_neighbours_Å": {"Pd–Al": 2.57, "Ba–Pd": 3.3}, "neighbours": {"Ba": "6 Pd at 3.30 to 3.45 Å, 4 Al (1 at 3.63, 2 at 3.69 and 1 at 3.89 Å) and 5 Ba (1 at 3.89, 1 at 3.93 and 3 at 3.99 Å)", "Pd": "2 Al at 2.57 and 2.60 Å (110° apart), 1 Pd at 2.95 Å and 6 Ba at 3.30 to 3.45 Å [1 more Pd at 3.34 Å]", "Al": "4 Pd (2 at 2.57 and 2 at 2.60 Å) and 8 Ba (2 at 3.63, 4 at 3.69 and 2 at 3.89 Å)"}, "lowest_mixture_of_other_formulas": [{"formula": "Ba2Pd", "space_group": "R3m", "share_of_atoms": 0.6, "formation_energy_eV_per_atom": -0.452, "structure_is_from": "OQMD"}, {"formula": "PdAl", "space_group": "P2_13", "share_of_atoms": 0.4, "formation_energy_eV_per_atom": -0.926, "structure_is_from": "the Materials Project"}], "energy_above_that_mixture_meV_per_atom": 29}, "structure": {"cell": {"a": 10.845, "b": 6.369, "c": 8.095, "beta": 103.2}, "sites": [["Ba", "8f", 0.1509, 0.1268, 0.1477], ["Pd", "8f", 0.1165, 0.3774, 0.5073], ["Al", "4e", 0, 0.6019, 0.25]], "relaxed_in": "r²SCAN", "before_relaxation": {"source": "a calculated one from the Alexandria database", "space_group": "C2/c", "cell": {"a": 10.902, "b": 6.409, "c": 8.18, "beta": 102.75}, "sites": [["Ba", "8f", 0.1513, 0.1237, 0.1484], ["Pd", "8f", 0.1169, 0.3779, 0.5073], ["Al", "4e", 0, 0.5998, 0.25]]}}, "notes_on_the_results": {"notes": ["Another structure of this formula, one from Alexandria in space group R-3m, lies 17 meV per atom below the crystal. That structure has a formation energy of −0.630 eV per atom and 32.5 Å³ per atom, and is listed with 5 atoms in its primitive cell. On its own mesh of k-points, that structure's gap is zero in r²SCAN.", "The relaxed crystal is itself among the listed phases, one built by analogy with a form of Ca₂Pd₂Al.", "No lower state came from starting with parallel spins.", "It has no gap, as the valence and conduction bands overlap, by at least 0.52 eV."]}, "run_times": {"relaxation_and_ground_state": ["The learned potential PET-MAD, first guess at the structure, which DFT may not use (10 atoms): 9 s on 4 vCPUs (AMD EPYC).", "r²SCAN single point, 2 runs (10 atoms): 18 s (36 k-points, spin-polarised) and 19 s (147 k-points, light settings) on 4 vCPUs (Intel Xeon).", "r²SCAN single point, 3 runs (10 atoms): from 15 s (147 k-points, spin-polarised, light settings) to 23 s (384 k-points) on 16 vCPUs (Intel Xeon), summing to 55 s.", "r²SCAN relaxation (10 atoms, 144 k-points, 5 steps): 20 s on 16 vCPUs (Intel Xeon).", "r²SCAN single point with band energies, 3 runs (10 atoms, 192 k-points): from 13 s (bands at 53 k-points) to 47 s (bands at 229 k-points) on 16 vCPUs (Intel Xeon), summing to 78 s.", "Together these used 44 vCPU-minutes."]}}